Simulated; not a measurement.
{"formula": "Cu2(OH)3Cl", "space_group": "Pnma", "property": "electric field gradients and quadrupole couplings", "method": {"name": "r²SCAN+U (U = 3 eV on Cu)", "program": "dft", "known_error": "In our tests on 74 crystals, none a known magnet or with a U, 83 quadrupole couplings lay typically 10% from the measured ones, but small ones can be far off, and in four salts with nearly degenerate d orbitals Fe's Mössbauer splittings were mostly 1.6 to 3 times too large."}, "notes": ["The gradients are for atoms at rest. Vzz is the tensor's principal value of largest size. A coupling is the size of eQVzz/h, for the isotope's tabulated quadrupole moment Q (Stone, IAEA, INDC(NDS)-0833, 2021). A site's number counts its element's sites in the structure's order.", "Our tests had no ²H. Where water or a CH₃, NH₃ or NH₄ group turns, a measured coupling is an average, and can be far smaller.", "The remaining notes are on the crystal's structure and ground state.", "In our tests on ten oxides and oxychlorides of divalent Cu, the gap in r²SCAN with a U missed measured ones by 0.4 eV on average, and was from 1.0 too narrow to 0.4 too wide.", "r²SCAN+U can choose the wrong magnetic order, or give one to a crystal that really has none."], "caution": "The crystal's structure or ground state is in some doubt; see the notes after the results.", "structure": {"cell": {"a": 6.015, "b": 6.884, "c": 9.101}, "sites": [["Cu", "4a", 0, 0, 0], ["Cu", "4c", 0.1866, 0.25, 0.2557], ["O", "4c", 0.1491, 0.25, 0.9982], ["O", "8d", 0.0627, 0.5657, 0.7887], ["H", "4c", 0.2987, 0.25, 0.9578], ["H", "8d", 0.0768, 0.0473, 0.7244], ["Cl", "4c", 0.1465, 0.25, 0.5586]], "relaxed_in": "r²SCAN+U (U = 3 eV on Cu)", "starting_structure": "a measured one from the Crystallography Open Database"}, "values": {"sites": {"Cu1": {"Vzz_1e21_V_per_m2": -14.9, "asymmetry": 0.16, "Vzz_axis": "at 87° to its shortest bond (to O)", "isotope": "63Cu", "quadrupole_coupling_size_MHz": 79.2, "highest_NQR_line_MHz": 39.8}, "Cu2": {"Vzz_1e21_V_per_m2": -19.3, "asymmetry": 0.18, "isotope": "63Cu", "quadrupole_coupling_size_MHz": 102, "highest_NQR_line_MHz": 51.5}, "O1": {"Vzz_1e21_V_per_m2": -10.7, "asymmetry": 0.65, "isotope": "17O", "quadrupole_coupling_size_MHz": 6.6, "highest_NQR_line_MHz": 1.85}, "O2": {"Vzz_1e21_V_per_m2": 7.58, "asymmetry": 0.19, "isotope": "17O", "quadrupole_coupling_size_MHz": 4.7, "highest_NQR_line_MHz": 1.4}, "H1": {"Vzz_1e21_V_per_m2": 3.88, "asymmetry": 0.07, "isotope": "2H", "quadrupole_coupling_size_MHz": 0.268, "highest_NQR_line_MHz": 0.206}, "H2": {"Vzz_1e21_V_per_m2": 3.64, "asymmetry": 0.01, "isotope": "2H", "quadrupole_coupling_size_MHz": 0.252, "highest_NQR_line_MHz": 0.19}, "Cl": {"Vzz_1e21_V_per_m2": 2.46, "asymmetry": 0.62, "isotope": "35Cl", "quadrupole_coupling_size_MHz": 4.87, "highest_NQR_line_MHz": 2.58}}}, "ground_state": {"method": "r²SCAN+U", "program": "dft", "energy_above_hull_meV_per_atom": 0, "magnetic_order": "ferrimagnetic", "kind_of_order_is_decided_in_this_method": false}, "notes_on_the_results": {"notes": ["By Löwdin's projections, Cu1's d orbitals hold 9.25 electrons, and dxy + dx²−y² − (dxz + dyz)/2 − dz² is −0.67, with z along the axis of Vzz; Cu2's d orbitals hold 9.25 electrons, and dxy + dx²−y² − (dxz + dyz)/2 − dz² is −0.69, with z along the axis of Vzz. These counts move charge from anions to cations, so they compare only between sites with like neighbours, and to about 0.03 electron. A positive imbalance makes Vzz more positive, but uneven p orbitals, which aren't counted, often outweigh it.", "The gradients are those of the magnetic state, whose order, uneven filling of the orbitals or slight distortion can give a site a gradient or an asymmetry that the structure's symmetry forbids. Where it makes a site's atoms differ, the largest is given. Vzz runs from +7.30 to +7.58 at O2. An NQR line leaves out the hyperfine field of that order, which would split it.", "The remaining notes are on the crystal's structure and ground state.", "The magnetic order is undecided, since the lowest states are too close to rank with confidence.", "The gap depends on the order: in r²SCAN+U and on the same k-points, another state, with opposed spins and no net moment, has a gap that is 0.09 eV wider.", "In its magnetic order, a distortion shifts atoms by up to 0.01 Å, which is averaged out in the structure that is given.", "The electrons with a U may settle in several states, and this is the lowest that a search found in this cell."]}, "run_times": {"this_property": ["r²SCAN+U single point with electric field gradients (36 atoms, 96 k-points, spin-polarised): 3.4 min on 16 vCPUs (Intel Xeon).", "r²SCAN+U single point (36 atoms, 96 k-points, spin-polarised): 4.7 min on 16 vCPUs (Intel Xeon).", "Together these used 2.2 vCPU-hours."]}}